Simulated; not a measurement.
{"formula": "FeGaF5", "space_group": "Immm", "property": "band gap", "method": {"name": "HSE06, without phonons or spin–orbit coupling", "program": "dft", "known_error": "In our tests on 44 magnetic insulators of 3d metals, HSE06 missed the measured gap, mostly an edge of absorption, by 0.7 eV on average, and was usually too wide."}, "notes": ["Whether the gap is direct is judged in the zone of the magnetic cell, which is twice as large as the crystal's primitive cell and folds its bands.", "Excitations within a partly filled d shell can absorb light far below this gap.", "The remaining notes are on the crystal's structure and ground state.", "r²SCAN+U can choose the wrong magnetic order, or give one to a crystal that really has none."], "structure": {"cell": {"a": 3.707, "b": 6.289, "c": 7.632}, "sites": [["Fe", "2a", 0, 0, 0], ["Ga", "2c", 0.5, 0.5, 0], ["F", "2d", 0.5, 0, 0.5], ["F", "4h", 0, 0.3004, 0.5], ["F", "4i", 0, 0, 0.2535]], "relaxed_in": "r²SCAN+U (U = 2.5 eV on Fe)", "starting_structure": "a calculated one from the Alexandria database"}, "values": {"band_gap_eV": 3.78, "gap_type": "direct", "least_direct_gap_eV": 3.78, "sizes_of_the_largest_moments_within_atomic_spheres_μB": {"Fe": 3.42}}, "ground_state": {"method": "r²SCAN+U", "program": "dft", "energy_above_hull_meV_per_atom": 27, "band_gap_eV": 3.1, "magnetic_order": "antiferromagnetic"}, "run_times": {"this_property": ["HSE06 single point with band energies (14 atoms, 45 k-points, bands at 5 k-points, spin-polarised): 33 s on 16 vCPUs (AMD EPYC)."]}}